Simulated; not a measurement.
{"formula": "Ca3Ga4O9", "space_group": "Cmm2", "property": "shifts of the vibrations at Γ with pressure", "method": {"name": "harmonic modes at Γ, from force constants by perturbation theory in r²SCAN, in cells with 2% less and more volume, with the shape and atoms relaxed", "program": "The DFT code, with our own scripts for the modes and their slopes", "known_error": "In our tests on 14 insulators without moments, half of 62 measured slopes, all under 10 cm⁻¹ per GPa, were met within 0.4, and nine in ten within 1.1."}, "notes": ["A Grüneisen parameter is −d ln ν/d ln V, and a slope is that times the frequency over the bulk modulus, both at zero pressure and 0 K.", "In our tests, two codes' Grüneisen parameters differed by up to 0.15 for lines above 170 cm⁻¹, and mostly by up to 0.4 for those from 90 to 150, and none under 90 was compared. For a line near 90 cm⁻¹ that pressure softens fast, they were −5.9 and −4.4.", "Polar modes are taken at their transverse frequencies.", "The remaining notes are on the crystal's structure and ground state.", "The gap in r²SCAN is typically 20 to 30% too narrow, by our tests."], "values": {"highest_mode_slope_cm-1_per_GPa": 6.6, "highest_mode_gruneisen_parameter": 0.87, "least_gruneisen_parameter_of_modes_from_50_cm-1": -0.8, "modes": [{"frequency_cm-1": 60, "symmetry": "A2", "allowed_in": "Raman", "gruneisen_parameter": 2.4, "slope_cm-1_per_GPa": 1.4, "kinetic_energy_and_motion": "Ca 55%, Ga 26%, O 20%"}, {"frequency_cm-1": 72, "symmetry": "B2", "allowed_in": "Raman and infrared", "gruneisen_parameter": -0.8, "slope_cm-1_per_GPa": -0.6, "kinetic_energy_and_motion": "Ga 39%, O 35%, Ca 26%"}, {"frequency_cm-1": 82, "symmetry": "B1", "allowed_in": "Raman and infrared", "gruneisen_parameter": 0.6, "slope_cm-1_per_GPa": 0.5, "kinetic_energy_and_motion": "Ga 42%, O 37%, Ca 21%"}, {"frequency_cm-1": 88, "symmetry": "B1", "allowed_in": "Raman and infrared", "gruneisen_parameter": 1.0, "slope_cm-1_per_GPa": 0.9, "kinetic_energy_and_motion": "Ga 41%, Ca 39%, O 21%"}, {"frequency_cm-1": 88, "symmetry": "A2", "allowed_in": "Raman", "gruneisen_parameter": -0.4, "slope_cm-1_per_GPa": -0.4, "kinetic_energy_and_motion": "Ga 66%, O 24%"}, {"frequency_cm-1": 89, "symmetry": "B2", "allowed_in": "Raman and infrared", "gruneisen_parameter": -0.1, "slope_cm-1_per_GPa": -0.1, "kinetic_energy_and_motion": "Ga 54%, O 26%, Ca 20%"}, {"frequency_cm-1": 92, "symmetry": "A1", "allowed_in": "Raman and infrared", "gruneisen_parameter": 1.4, "slope_cm-1_per_GPa": 1.2, "kinetic_energy_and_motion": "Ga 47%, Ca 27%, O 25%"}, {"frequency_cm-1": 98, "symmetry": "A2", "allowed_in": "Raman", "gruneisen_parameter": 2.6, "slope_cm-1_per_GPa": 2.5, "kinetic_energy_and_motion": "O 38%, Ca 32%, Ga 30%"}, {"frequency_cm-1": 108, "symmetry": "B1", "allowed_in": "Raman and infrared", "gruneisen_parameter": 0.3, "slope_cm-1_per_GPa": 0.3, "kinetic_energy_and_motion": "Ca 53%, Ga 25%, O 22%"}, {"frequency_cm-1": 109, "symmetry": "A1", "allowed_in": "Raman and infrared", "gruneisen_parameter": 0.3, "slope_cm-1_per_GPa": 0.3, "kinetic_energy_and_motion": "Ga 63%, O 24%"}, {"frequency_cm-1": 113, "symmetry": "A2", "allowed_in": "Raman", "gruneisen_parameter": 0.8, "slope_cm-1_per_GPa": 0.8, "kinetic_energy_and_motion": "Ga 58%, Ca 23%, O 19%"}, {"frequency_cm-1": 116, "symmetry": "B1", "allowed_in": "Raman and infrared", "gruneisen_parameter": 1.8, "slope_cm-1_per_GPa": 2.0, "kinetic_energy_and_motion": "Ca 50%, Ga 32%, O 18%"}, {"frequency_cm-1": 117, "symmetry": "A2", "allowed_in": "Raman", "gruneisen_parameter": 1.3, "slope_cm-1_per_GPa": 1.5, "kinetic_energy_and_motion": "Ca 42%, Ga 40%, O 18%"}, {"frequency_cm-1": 121, "symmetry": "B1", "allowed_in": "Raman and infrared", "gruneisen_parameter": -0.2, "slope_cm-1_per_GPa": -0.2, "kinetic_energy_and_motion": "Ga 44%, O 31%, Ca 25%"}, {"frequency_cm-1": 122, "symmetry": "B2", "allowed_in": "Raman and infrared", "gruneisen_parameter": 1.5, "slope_cm-1_per_GPa": 1.8, "kinetic_energy_and_motion": "Ca 43%, Ga 33%, O 24%"}, {"frequency_cm-1": 123, "symmetry": "A1", "allowed_in": "Raman and infrared", "gruneisen_parameter": 0.6, "slope_cm-1_per_GPa": 0.8, "kinetic_energy_and_motion": "Ga 57%, O 22%, Ca 21%"}, {"frequency_cm-1": 125, "symmetry": "B2", "allowed_in": "Raman and infrared", "gruneisen_parameter": 0.2, "slope_cm-1_per_GPa": 0.3, "kinetic_energy_and_motion": "Ga 43%, Ca 39%, O 18%"}, {"frequency_cm-1": 131, "symmetry": "B2", "allowed_in": "Raman and infrared", "gruneisen_parameter": 1.1, "slope_cm-1_per_GPa": 1.4, "kinetic_energy_and_motion": "O 44%, Ga 32%, Ca 23%"}, {"frequency_cm-1": 132, "symmetry": "B1", "allowed_in": "Raman and infrared", "gruneisen_parameter": 1.0, "slope_cm-1_per_GPa": 1.2, "kinetic_energy_and_motion": "Ga 44%, Ca 30%, O 26%"}, {"frequency_cm-1": 140, "symmetry": "A1", "allowed_in": "Raman and infrared", "gruneisen_parameter": 2.3, "slope_cm-1_per_GPa": 3.1, "kinetic_energy_and_motion": "Ca 65%, O 18%, Ga 17%"}, {"frequency_cm-1": 142, "symmetry": "A2", "allowed_in": "Raman", "gruneisen_parameter": 1.0, "slope_cm-1_per_GPa": 1.4, "kinetic_energy_and_motion": "Ga 51%, Ca 36%"}, {"frequency_cm-1": 150, "symmetry": "B2", "allowed_in": "Raman and infrared", "gruneisen_parameter": 1.3, "slope_cm-1_per_GPa": 1.9, "kinetic_energy_and_motion": "Ca 57%, Ga 29%"}, {"frequency_cm-1": 158, "symmetry": "B1", "allowed_in": "Raman and infrared", "gruneisen_parameter": 1.6, "slope_cm-1_per_GPa": 2.5, "kinetic_energy_and_motion": "Ga 41%, Ca 37%, O 23%"}, {"frequency_cm-1": 159, "symmetry": "A1", "allowed_in": "Raman and infrared", "gruneisen_parameter": 0.5, "slope_cm-1_per_GPa": 0.8, "kinetic_energy_and_motion": "Ga 54%, O 39%"}, {"frequency_cm-1": 162, "symmetry": "B2", "allowed_in": "Raman and infrared", "gruneisen_parameter": 1.2, "slope_cm-1_per_GPa": 1.8, "kinetic_energy_and_motion": "Ca 49%, Ga 36%, O 15%"}, {"frequency_cm-1": 163, "symmetry": "A2", "allowed_in": "Raman", "gruneisen_parameter": 0.7, "slope_cm-1_per_GPa": 1.2, "kinetic_energy_and_motion": "Ca 58%, Ga 25%, O 17%"}, {"frequency_cm-1": 170, "symmetry": "B2", "allowed_in": "Raman and infrared", "gruneisen_parameter": 1.34, "slope_cm-1_per_GPa": 2.2, "kinetic_energy_and_motion": "Ga 47%, Ca 27%, O 25%"}, {"frequency_cm-1": 172, "symmetry": "A2", "allowed_in": "Raman", "gruneisen_parameter": 0.2, "slope_cm-1_per_GPa": 0.3, "kinetic_energy_and_motion": "Ga 71%, O 24%"}, {"frequency_cm-1": 174, "symmetry": "B1", "allowed_in": "Raman and infrared", "gruneisen_parameter": 0.72, "slope_cm-1_per_GPa": 1.2, "kinetic_energy_and_motion": "Ga 35%, Ca 34%, O 30%"}, {"frequency_cm-1": 177, "symmetry": "A2", "allowed_in": "Raman", "gruneisen_parameter": 0.15, "slope_cm-1_per_GPa": 0.2, "kinetic_energy_and_motion": "Ca 45%, Ga 34%, O 21%"}, {"frequency_cm-1": 179, "symmetry": "A1", "allowed_in": "Raman and infrared", "gruneisen_parameter": 1.29, "slope_cm-1_per_GPa": 2.2, "kinetic_energy_and_motion": "Ca 50%, Ga 25%, O 25%"}, {"frequency_cm-1": 180, "symmetry": "A1", "allowed_in": "Raman and infrared", "gruneisen_parameter": 0.99, "slope_cm-1_per_GPa": 1.7, "kinetic_energy_and_motion": "Ga 47%, O 29%, Ca 24%"}, {"frequency_cm-1": 182, "symmetry": "B2", "allowed_in": "Raman and infrared", "gruneisen_parameter": 0.87, "slope_cm-1_per_GPa": 1.5, "kinetic_energy_and_motion": "Ga 44%, Ca 29%, O 27%"}, {"frequency_cm-1": 182, "symmetry": "B1", "allowed_in": "Raman and infrared", "gruneisen_parameter": 0.74, "slope_cm-1_per_GPa": 1.3, "kinetic_energy_and_motion": "Ga 53%, O 28%, Ca 19%"}, {"frequency_cm-1": 184, "symmetry": "A1", "allowed_in": "Raman and infrared", "gruneisen_parameter": 0.96, "slope_cm-1_per_GPa": 1.7, "kinetic_energy_and_motion": "Ca 55%, Ga 28%, O 17%"}, {"frequency_cm-1": 185, "symmetry": "B2", "allowed_in": "Raman and infrared", "gruneisen_parameter": 0.25, "slope_cm-1_per_GPa": 0.4, "kinetic_energy_and_motion": "Ga 57%, Ca 30%"}, {"frequency_cm-1": 188, "symmetry": "A2", "allowed_in": "Raman", "gruneisen_parameter": 0.27, "slope_cm-1_per_GPa": 0.5, "kinetic_energy_and_motion": "Ga 57%, O 36%"}, {"frequency_cm-1": 193, "symmetry": "B2", "allowed_in": "Raman and infrared", "gruneisen_parameter": 0.95, "slope_cm-1_per_GPa": 1.8, "kinetic_energy_and_motion": "Ca 39%, Ga 35%, O 25%"}, {"frequency_cm-1": 195, "symmetry": "B1", "allowed_in": "Raman and infrared", "gruneisen_parameter": 0.27, "slope_cm-1_per_GPa": 0.5, "kinetic_energy_and_motion": "O 38%, Ga 32%, Ca 31%"}, {"frequency_cm-1": 195, "symmetry": "A1", "allowed_in": "Raman and infrared", "gruneisen_parameter": 0.28, "slope_cm-1_per_GPa": 0.5, "kinetic_energy_and_motion": "Ga 62%, Ca 25%"}, {"frequency_cm-1": 196, "symmetry": "B1", "allowed_in": "Raman and infrared", "gruneisen_parameter": 0.65, "slope_cm-1_per_GPa": 1.2, "kinetic_energy_and_motion": "Ga 68%, O 27%"}, {"frequency_cm-1": 202, "symmetry": "B2", "allowed_in": "Raman and infrared", "gruneisen_parameter": 0.51, "slope_cm-1_per_GPa": 1.0, "kinetic_energy_and_motion": "Ga 62%, O 27%"}, {"frequency_cm-1": 205, "symmetry": "A2", "allowed_in": "Raman", "gruneisen_parameter": 0.24, "slope_cm-1_per_GPa": 0.5, "kinetic_energy_and_motion": "O 74%"}, {"frequency_cm-1": 211, "symmetry": "B1", "allowed_in": "Raman and infrared", "gruneisen_parameter": 0.62, "slope_cm-1_per_GPa": 1.3, "kinetic_energy_and_motion": "Ga 51%, O 41%"}, {"frequency_cm-1": 214, "symmetry": "A1", "allowed_in": "Raman and infrared", "gruneisen_parameter": 0.51, "slope_cm-1_per_GPa": 1.1, "kinetic_energy_and_motion": "Ga 58%, O 26%, Ca 16%"}, {"frequency_cm-1": 218, "symmetry": "B2", "allowed_in": "Raman and infrared", "gruneisen_parameter": 1.19, "slope_cm-1_per_GPa": 2.5, "kinetic_energy_and_motion": "Ga 43%, O 33%, Ca 24%"}, {"frequency_cm-1": 220, "symmetry": "A2", "allowed_in": "Raman", "gruneisen_parameter": 0.51, "slope_cm-1_per_GPa": 1.1, "kinetic_energy_and_motion": "Ga 49%, O 38%"}, {"frequency_cm-1": 220, "symmetry": "A1", "allowed_in": "Raman and infrared", "gruneisen_parameter": 0.88, "slope_cm-1_per_GPa": 1.9, "kinetic_energy_and_motion": "Ga 40%, O 35%, Ca 26%"}, {"frequency_cm-1": 223, "symmetry": "B1", "allowed_in": "Raman and infrared", "gruneisen_parameter": 0.42, "slope_cm-1_per_GPa": 0.9, "kinetic_energy_and_motion": "Ca 51%, O 25%, Ga 23%"}, {"frequency_cm-1": 227, "symmetry": "B2", "allowed_in": "Raman and infrared", "gruneisen_parameter": 1.09, "slope_cm-1_per_GPa": 2.4, "kinetic_energy_and_motion": "O 41%, Ca 39%, Ga 21%"}, {"frequency_cm-1": 227, "symmetry": "B1", "allowed_in": "Raman and infrared", "gruneisen_parameter": 0.63, "slope_cm-1_per_GPa": 1.4, "kinetic_energy_and_motion": "Ga 48%, O 36%, Ca 16%"}, {"frequency_cm-1": 230, "symmetry": "A2", "allowed_in": "Raman", "gruneisen_parameter": 0.82, "slope_cm-1_per_GPa": 1.8, "kinetic_energy_and_motion": "O 53%, Ga 28%, Ca 20%"}, {"frequency_cm-1": 231, "symmetry": "A1", "allowed_in": "Raman and infrared", "gruneisen_parameter": 0.95, "slope_cm-1_per_GPa": 2.1, "kinetic_energy_and_motion": "Ca 47%, O 28%, Ga 25%"}, {"frequency_cm-1": 234, "symmetry": "A2", "allowed_in": "Raman", "gruneisen_parameter": 1.53, "slope_cm-1_per_GPa": 3.5, "kinetic_energy_and_motion": "O 67%, Ga 24%"}, {"frequency_cm-1": 235, "symmetry": "A1", "allowed_in": "Raman and infrared", "gruneisen_parameter": 1.37, "slope_cm-1_per_GPa": 3.1, "kinetic_energy_and_motion": "Ca 58%, O 21%, Ga 21%"}, {"frequency_cm-1": 236, "symmetry": "B2", "allowed_in": "Raman and infrared", "gruneisen_parameter": 0.99, "slope_cm-1_per_GPa": 2.3, "kinetic_energy_and_motion": "O 61%, Ga 21%, Ca 18%"}, {"frequency_cm-1": 242, "symmetry": "B1", "allowed_in": "Raman and infrared", "gruneisen_parameter": 1.75, "slope_cm-1_per_GPa": 4.1, "kinetic_energy_and_motion": "O 56%, Ca 35%"}, {"frequency_cm-1": 243, "symmetry": "A1", "allowed_in": "Raman and infrared", "gruneisen_parameter": 1.04, "slope_cm-1_per_GPa": 2.5, "kinetic_energy_and_motion": "Ca 45%, Ga 31%, O 24%"}, {"frequency_cm-1": 243, "symmetry": "B2", "allowed_in": "Raman and infrared", "gruneisen_parameter": 1.21, "slope_cm-1_per_GPa": 2.8, "kinetic_energy_and_motion": "O 63%, Ca 20%, Ga 16%"}, {"frequency_cm-1": 245, "symmetry": "A2", "allowed_in": "Raman", "gruneisen_parameter": 0.32, "slope_cm-1_per_GPa": 0.8, "kinetic_energy_and_motion": "O 59%, Ga 22%, Ca 18%"}, {"frequency_cm-1": 246, "symmetry": "B1", "allowed_in": "Raman and infrared", "gruneisen_parameter": 2.07, "slope_cm-1_per_GPa": 4.9, "kinetic_energy_and_motion": "Ca 46%, O 43%"}, {"frequency_cm-1": 251, "symmetry": "A1", "allowed_in": "Raman and infrared", "gruneisen_parameter": 1.44, "slope_cm-1_per_GPa": 3.5, "kinetic_energy_and_motion": "O 42%, Ca 38%, Ga 20%"}, {"frequency_cm-1": 255, "symmetry": "B1", "allowed_in": "Raman and infrared", "gruneisen_parameter": 0.67, "slope_cm-1_per_GPa": 1.7, "kinetic_energy_and_motion": "O 40%, Ga 33%, Ca 27%"}, {"frequency_cm-1": 257, "symmetry": "B2", "allowed_in": "Raman and infrared", "gruneisen_parameter": 0.62, "slope_cm-1_per_GPa": 1.6, "kinetic_energy_and_motion": "Ca 58%, O 33%"}, {"frequency_cm-1": 263, "symmetry": "A1", "allowed_in": "Raman and infrared", "gruneisen_parameter": 0.76, "slope_cm-1_per_GPa": 1.9, "kinetic_energy_and_motion": "O 38%, Ga 34%, Ca 28%"}, {"frequency_cm-1": 271, "symmetry": "A1", "allowed_in": "Raman and infrared", "gruneisen_parameter": 1.43, "slope_cm-1_per_GPa": 3.8, "kinetic_energy_and_motion": "O 58%, Ca 32%"}, {"frequency_cm-1": 279, "symmetry": "A1", "allowed_in": "Raman and infrared", "gruneisen_parameter": 1.12, "slope_cm-1_per_GPa": 3.0, "kinetic_energy_and_motion": "Ca 46%, O 36%, Ga 18%"}, {"frequency_cm-1": 281, "symmetry": "B2", "allowed_in": "Raman and infrared", "gruneisen_parameter": 0.92, "slope_cm-1_per_GPa": 2.5, "kinetic_energy_and_motion": "O 66%, Ca 21%"}, {"frequency_cm-1": 282, "symmetry": "A2", "allowed_in": "Raman", "gruneisen_parameter": 1.02, "slope_cm-1_per_GPa": 2.8, "kinetic_energy_and_motion": "Ca 45%, O 39%, Ga 16%"}, {"frequency_cm-1": 288, "symmetry": "B1", "allowed_in": "Raman and infrared", "gruneisen_parameter": 0.87, "slope_cm-1_per_GPa": 2.4, "kinetic_energy_and_motion": "O 64%, Ca 20%, Ga 16%"}, {"frequency_cm-1": 291, "symmetry": "A1", "allowed_in": "Raman and infrared", "gruneisen_parameter": 1.61, "slope_cm-1_per_GPa": 4.5, "kinetic_energy_and_motion": "Ca 52%, O 30%, Ga 18%"}, {"frequency_cm-1": 303, "symmetry": "B1", "allowed_in": "Raman and infrared", "gruneisen_parameter": 1.12, "slope_cm-1_per_GPa": 3.3, "kinetic_energy_and_motion": "O 61%, Ca 25%"}, {"frequency_cm-1": 309, "symmetry": "B2", "allowed_in": "Raman and infrared", "gruneisen_parameter": 1.38, "slope_cm-1_per_GPa": 4.1, "kinetic_energy_and_motion": "O 76%, Ca 19%"}, {"frequency_cm-1": 311, "symmetry": "B1", "allowed_in": "Raman and infrared", "gruneisen_parameter": 1.35, "slope_cm-1_per_GPa": 4.0, "kinetic_energy_and_motion": "Ca 56%, O 28%, Ga 16%"}, {"frequency_cm-1": 323, "symmetry": "B2", "allowed_in": "Raman and infrared", "gruneisen_parameter": 1.15, "slope_cm-1_per_GPa": 3.6, "kinetic_energy_and_motion": "O 65%, Ca 28%"}, {"frequency_cm-1": 324, "symmetry": "A1", "allowed_in": "Raman and infrared", "gruneisen_parameter": 1.38, "slope_cm-1_per_GPa": 4.3, "kinetic_energy_and_motion": "O 59%, Ca 27%"}, {"frequency_cm-1": 333, "symmetry": "A1", "allowed_in": "Raman and infrared", "gruneisen_parameter": 0.85, "slope_cm-1_per_GPa": 2.7, "kinetic_energy_and_motion": "O 71%, Ca 19%"}, {"frequency_cm-1": 333, "symmetry": "A2", "allowed_in": "Raman", "gruneisen_parameter": 0.99, "slope_cm-1_per_GPa": 3.2, "kinetic_energy_and_motion": "O 40%, Ca 34%, Ga 26%"}, {"frequency_cm-1": 344, "symmetry": "B2", "allowed_in": "Raman and infrared", "gruneisen_parameter": 1.08, "slope_cm-1_per_GPa": 3.6, "kinetic_energy_and_motion": "O 66%, Ga 19%"}, {"frequency_cm-1": 349, "symmetry": "B1", "allowed_in": "Raman and infrared", "gruneisen_parameter": 1.38, "slope_cm-1_per_GPa": 4.7, "kinetic_energy_and_motion": "O 85%"}, {"frequency_cm-1": 350, "symmetry": "A1", "allowed_in": "Raman and infrared", "gruneisen_parameter": 0.68, "slope_cm-1_per_GPa": 2.3, "kinetic_energy_and_motion": "O 60%, Ga 20%, Ca 20%"}, {"frequency_cm-1": 351, "symmetry": "A2", "allowed_in": "Raman", "gruneisen_parameter": 1.23, "slope_cm-1_per_GPa": 4.2, "kinetic_energy_and_motion": "O 77%"}, {"frequency_cm-1": 359, "symmetry": "B2", "allowed_in": "Raman and infrared", "gruneisen_parameter": 0.88, "slope_cm-1_per_GPa": 3.0, "kinetic_energy_and_motion": "O 73%"}, {"frequency_cm-1": 361, "symmetry": "A2", "allowed_in": "Raman", "gruneisen_parameter": 0.81, "slope_cm-1_per_GPa": 2.8, "kinetic_energy_and_motion": "O 67%, Ga 24%"}, {"frequency_cm-1": 373, "symmetry": "B1", "allowed_in": "Raman and infrared", "gruneisen_parameter": 1.16, "slope_cm-1_per_GPa": 4.2, "kinetic_energy_and_motion": "O 88%"}, {"frequency_cm-1": 382, "symmetry": "B2", "allowed_in": "Raman and infrared", "gruneisen_parameter": 0.86, "slope_cm-1_per_GPa": 3.2, "kinetic_energy_and_motion": "O 75%, Ga 21%"}, {"frequency_cm-1": 383, "symmetry": "A1", "allowed_in": "Raman and infrared", "gruneisen_parameter": 0.88, "slope_cm-1_per_GPa": 3.3, "kinetic_energy_and_motion": "O 73%, Ga 19%"}, {"frequency_cm-1": 403, "symmetry": "A2", "allowed_in": "Raman", "gruneisen_parameter": 1.19, "slope_cm-1_per_GPa": 4.6, "kinetic_energy_and_motion": "O 86%"}, {"frequency_cm-1": 410, "symmetry": "A1", "allowed_in": "Raman and infrared", "gruneisen_parameter": 0.84, "slope_cm-1_per_GPa": 3.3, "kinetic_energy_and_motion": "O 78%"}, {"frequency_cm-1": 411, "symmetry": "B1", "allowed_in": "Raman and infrared", "gruneisen_parameter": 0.89, "slope_cm-1_per_GPa": 3.5, "kinetic_energy_and_motion": "O 76%"}, {"frequency_cm-1": 419, "symmetry": "A1", "allowed_in": "Raman and infrared", "gruneisen_parameter": 0.82, "slope_cm-1_per_GPa": 3.3, "kinetic_energy_and_motion": "O 79%, Ga 18%"}, {"frequency_cm-1": 423, "symmetry": "B2", "allowed_in": "Raman and infrared", "gruneisen_parameter": 0.94, "slope_cm-1_per_GPa": 3.9, "kinetic_energy_and_motion": "O 86%"}, {"frequency_cm-1": 429, "symmetry": "B2", "allowed_in": "Raman and infrared", "gruneisen_parameter": 0.96, "slope_cm-1_per_GPa": 4.0, "kinetic_energy_and_motion": "O 79%"}, {"frequency_cm-1": 433, "symmetry": "B1", "allowed_in": "Raman and infrared", "gruneisen_parameter": 0.95, "slope_cm-1_per_GPa": 4.0, "kinetic_energy_and_motion": "O 88%"}, {"frequency_cm-1": 454, "symmetry": "A1", "allowed_in": "Raman and infrared", "gruneisen_parameter": 1.14, "slope_cm-1_per_GPa": 5.0, "kinetic_energy_and_motion": "O 91%"}, {"frequency_cm-1": 481, "symmetry": "A2", "allowed_in": "Raman", "gruneisen_parameter": 1.12, "slope_cm-1_per_GPa": 5.2, "kinetic_energy_and_motion": "O 85%; stretches Ga–O"}, {"frequency_cm-1": 486, "symmetry": "A1", "allowed_in": "Raman and infrared", "gruneisen_parameter": 1.08, "slope_cm-1_per_GPa": 5.1, "kinetic_energy_and_motion": "O 87%; stretches Ga–O"}, {"frequency_cm-1": 493, "symmetry": "B2", "allowed_in": "Raman and infrared", "gruneisen_parameter": 1.06, "slope_cm-1_per_GPa": 5.1, "kinetic_energy_and_motion": "O 83%, Ga 17%; stretches Ga–O"}, {"frequency_cm-1": 502, "symmetry": "B1", "allowed_in": "Raman and infrared", "gruneisen_parameter": 1.12, "slope_cm-1_per_GPa": 5.4, "kinetic_energy_and_motion": "O 80%, Ga 20%; stretches Ga–O"}, {"frequency_cm-1": 504, "symmetry": "A2", "allowed_in": "Raman", "gruneisen_parameter": 1.18, "slope_cm-1_per_GPa": 5.8, "kinetic_energy_and_motion": "O 86%; stretches Ga–O"}, {"frequency_cm-1": 508, "symmetry": "A1", "allowed_in": "Raman and infrared", "gruneisen_parameter": 1.07, "slope_cm-1_per_GPa": 5.3, "kinetic_energy_and_motion": "O 80%, Ga 20%; stretches Ga–O"}, {"frequency_cm-1": 508, "symmetry": "B1", "allowed_in": "Raman and infrared", "gruneisen_parameter": 1.03, "slope_cm-1_per_GPa": 5.1, "kinetic_energy_and_motion": "O 87%; stretches Ga–O"}, {"frequency_cm-1": 510, "symmetry": "A2", "allowed_in": "Raman", "gruneisen_parameter": 0.98, "slope_cm-1_per_GPa": 4.8, "kinetic_energy_and_motion": "O 79%, Ga 21%; stretches Ga–O"}, {"frequency_cm-1": 515, "symmetry": "B2", "allowed_in": "Raman and infrared", "gruneisen_parameter": 1.15, "slope_cm-1_per_GPa": 5.8, "kinetic_energy_and_motion": "O 79%, Ga 21%; stretches Ga–O"}, {"frequency_cm-1": 517, "symmetry": "A1", "allowed_in": "Raman and infrared", "gruneisen_parameter": 1.1, "slope_cm-1_per_GPa": 5.5, "kinetic_energy_and_motion": "O 78%, Ga 22%; stretches Ga–O"}, {"frequency_cm-1": 520, "symmetry": "B1", "allowed_in": "Raman and infrared", "gruneisen_parameter": 0.98, "slope_cm-1_per_GPa": 4.9, "kinetic_energy_and_motion": "O 85%; stretches Ga–O"}, {"frequency_cm-1": 526, "symmetry": "A2", "allowed_in": "Raman", "gruneisen_parameter": 0.92, "slope_cm-1_per_GPa": 4.7, "kinetic_energy_and_motion": "O 89%; stretches Ga–O"}, {"frequency_cm-1": 526, "symmetry": "A1", "allowed_in": "Raman and infrared", "gruneisen_parameter": 1.1, "slope_cm-1_per_GPa": 5.6, "kinetic_energy_and_motion": "O 84%, Ga 15%; stretches Ga–O"}, {"frequency_cm-1": 530, "symmetry": "B1", "allowed_in": "Raman and infrared", "gruneisen_parameter": 1.03, "slope_cm-1_per_GPa": 5.3, "kinetic_energy_and_motion": "O 78%, Ga 21%; stretches Ga–O"}, {"frequency_cm-1": 530, "symmetry": "B2", "allowed_in": "Raman and infrared", "gruneisen_parameter": 1.1, "slope_cm-1_per_GPa": 5.6, "kinetic_energy_and_motion": "O 90%; stretches Ga–O"}, {"frequency_cm-1": 534, "symmetry": "A1", "allowed_in": "Raman and infrared", "gruneisen_parameter": 0.92, "slope_cm-1_per_GPa": 4.8, "kinetic_energy_and_motion": "O 79%, Ga 20%; stretches Ga–O"}, {"frequency_cm-1": 552, "symmetry": "B2", "allowed_in": "Raman and infrared", "gruneisen_parameter": 0.81, "slope_cm-1_per_GPa": 4.3, "kinetic_energy_and_motion": "O 83%, Ga 16%; stretches Ga–O"}, {"frequency_cm-1": 556, "symmetry": "B1", "allowed_in": "Raman and infrared", "gruneisen_parameter": 0.88, "slope_cm-1_per_GPa": 4.7, "kinetic_energy_and_motion": "O 83%, Ga 16%; stretches Ga–O"}, {"frequency_cm-1": 557, "symmetry": "A1", "allowed_in": "Raman and infrared", "gruneisen_parameter": 0.96, "slope_cm-1_per_GPa": 5.2, "kinetic_energy_and_motion": "O 83%, Ga 16%; stretches Ga–O"}, {"frequency_cm-1": 561, "symmetry": "A2", "allowed_in": "Raman", "gruneisen_parameter": 0.74, "slope_cm-1_per_GPa": 4.0, "kinetic_energy_and_motion": "O 86%; stretches Ga–O"}, {"frequency_cm-1": 581, "symmetry": "A1", "allowed_in": "Raman and infrared", "gruneisen_parameter": 0.84, "slope_cm-1_per_GPa": 4.7, "kinetic_energy_and_motion": "O 84%; stretches Ga–O"}, {"frequency_cm-1": 584, "symmetry": "B2", "allowed_in": "Raman and infrared", "gruneisen_parameter": 1.25, "slope_cm-1_per_GPa": 7.1, "kinetic_energy_and_motion": "O 87%; stretches Ga–O"}, {"frequency_cm-1": 600, "symmetry": "B1", "allowed_in": "Raman and infrared", "gruneisen_parameter": 1.2, "slope_cm-1_per_GPa": 7.0, "kinetic_energy_and_motion": "O 88%; stretches Ga–O"}, {"frequency_cm-1": 637, "symmetry": "A2", "allowed_in": "Raman", "gruneisen_parameter": 0.86, "slope_cm-1_per_GPa": 5.3, "kinetic_energy_and_motion": "O 87%; stretches Ga–O"}, {"frequency_cm-1": 655, "symmetry": "B1", "allowed_in": "Raman and infrared", "gruneisen_parameter": 0.83, "slope_cm-1_per_GPa": 5.3, "kinetic_energy_and_motion": "O 88%; stretches Ga–O"}, {"frequency_cm-1": 661, "symmetry": "B2", "allowed_in": "Raman and infrared", "gruneisen_parameter": 0.91, "slope_cm-1_per_GPa": 5.8, "kinetic_energy_and_motion": "O 87%; stretches Ga–O"}, {"frequency_cm-1": 662, "symmetry": "B1", "allowed_in": "Raman and infrared", "gruneisen_parameter": 0.9, "slope_cm-1_per_GPa": 5.8, "kinetic_energy_and_motion": "O 89%; stretches Ga–O"}, {"frequency_cm-1": 666, "symmetry": "A1", "allowed_in": "Raman and infrared", "gruneisen_parameter": 0.82, "slope_cm-1_per_GPa": 5.3, "kinetic_energy_and_motion": "O 89%; stretches Ga–O"}, {"frequency_cm-1": 669, "symmetry": "A2", "allowed_in": "Raman", "gruneisen_parameter": 0.89, "slope_cm-1_per_GPa": 5.7, "kinetic_energy_and_motion": "O 88%; stretches Ga–O"}, {"frequency_cm-1": 672, "symmetry": "B2", "allowed_in": "Raman and infrared", "gruneisen_parameter": 0.91, "slope_cm-1_per_GPa": 6.0, "kinetic_energy_and_motion": "O 89%; stretches Ga–O"}, {"frequency_cm-1": 675, "symmetry": "A1", "allowed_in": "Raman and infrared", "gruneisen_parameter": 0.91, "slope_cm-1_per_GPa": 6.0, "kinetic_energy_and_motion": "O 90%; stretches Ga–O"}, {"frequency_cm-1": 684, "symmetry": "A2", "allowed_in": "Raman", "gruneisen_parameter": 0.8, "slope_cm-1_per_GPa": 5.3, "kinetic_energy_and_motion": "O 89%; stretches Ga–O"}, {"frequency_cm-1": 685, "symmetry": "B1", "allowed_in": "Raman and infrared", "gruneisen_parameter": 0.91, "slope_cm-1_per_GPa": 6.0, "kinetic_energy_and_motion": "O 89%; stretches Ga–O"}, {"frequency_cm-1": 688, "symmetry": "B2", "allowed_in": "Raman and infrared", "gruneisen_parameter": 0.81, "slope_cm-1_per_GPa": 5.4, "kinetic_energy_and_motion": "O 89%; stretches Ga–O"}, {"frequency_cm-1": 689, "symmetry": "B1", "allowed_in": "Raman and infrared", "gruneisen_parameter": 0.77, "slope_cm-1_per_GPa": 5.1, "kinetic_energy_and_motion": "O 90%; stretches Ga–O"}, {"frequency_cm-1": 698, "symmetry": "A1", "allowed_in": "Raman and infrared", "gruneisen_parameter": 0.71, "slope_cm-1_per_GPa": 4.8, "kinetic_energy_and_motion": "O 89%; stretches Ga–O"}, {"frequency_cm-1": 701, "symmetry": "A1", "allowed_in": "Raman and infrared", "gruneisen_parameter": 0.79, "slope_cm-1_per_GPa": 5.3, "kinetic_energy_and_motion": "O 88%; stretches Ga–O"}, {"frequency_cm-1": 709, "symmetry": "B2", "allowed_in": "Raman and infrared", "gruneisen_parameter": 0.75, "slope_cm-1_per_GPa": 5.1, "kinetic_energy_and_motion": "O 91%; stretches Ga–O"}, {"frequency_cm-1": 727, "symmetry": "B1", "allowed_in": "Raman and infrared", "gruneisen_parameter": 0.78, "slope_cm-1_per_GPa": 5.5, "kinetic_energy_and_motion": "O 93%; stretches Ga–O"}, {"frequency_cm-1": 736, "symmetry": "B2", "allowed_in": "Raman and infrared", "gruneisen_parameter": 0.83, "slope_cm-1_per_GPa": 5.9, "kinetic_energy_and_motion": "O 94%; stretches Ga–O"}, {"frequency_cm-1": 743, "symmetry": "A1", "allowed_in": "Raman and infrared", "gruneisen_parameter": 0.77, "slope_cm-1_per_GPa": 5.5, "kinetic_energy_and_motion": "O 90%; stretches Ga–O"}, {"frequency_cm-1": 743, "symmetry": "A2", "allowed_in": "Raman", "gruneisen_parameter": 0.63, "slope_cm-1_per_GPa": 4.5, "kinetic_energy_and_motion": "O 90%; stretches Ga–O"}, {"frequency_cm-1": 753, "symmetry": "A1", "allowed_in": "Raman and infrared", "gruneisen_parameter": 0.57, "slope_cm-1_per_GPa": 4.1, "kinetic_energy_and_motion": "O 93%; stretches Ga–O"}, {"frequency_cm-1": 762, "symmetry": "A2", "allowed_in": "Raman", "gruneisen_parameter": 0.93, "slope_cm-1_per_GPa": 6.9, "kinetic_energy_and_motion": "O 92%; stretches Ga–O"}, {"frequency_cm-1": 784, "symmetry": "B1", "allowed_in": "Raman and infrared", "gruneisen_parameter": 0.91, "slope_cm-1_per_GPa": 6.9, "kinetic_energy_and_motion": "O 92%; stretches Ga–O"}, {"frequency_cm-1": 784, "symmetry": "B2", "allowed_in": "Raman and infrared", "gruneisen_parameter": 0.87, "slope_cm-1_per_GPa": 6.6, "kinetic_energy_and_motion": "O 90%; stretches Ga–O"}], "bulk_modulus_GPa": 103, "percent_change_of_axes_for_1_percent_of_volume": {"a": 0.28, "b": 0.37, "c": 0.34}}, "structure": {"cell": {"a": 14.346, "b": 16.776, "c": 5.309}, "sites": [["Ca", "2a", 0, 0, 0], ["Ca", "4d", 0.2401, 0, 0.0519], ["Ca", "4e", 0, 0.4022, 0.0957], ["Ca", "8f", 0.1295, 0.2097, 0.0381], ["Ga", "4d", 0.3878, 0, 0.6121], ["Ga", "4e", 0, 0.2624, 0.532], ["Ga", "8f", 0.1088, 0.0941, 0.5148], ["Ga", "8f", 0.2005, 0.3346, 0.5649], ["O", "2b", 0, 0.5, 0.7802], ["O", "4c", 0.25, 0.25, 0.761], ["O", "4d", 0.1021, 0, 0.343], ["O", "4d", 0.3914, 0, 0.2728], ["O", "4e", 0, 0.1543, 0.4038], ["O", "4e", 0, 0.2718, 0.869], ["O", "8f", 0.1006, 0.3048, 0.3645], ["O", "8f", 0.1133, 0.0899, 0.8505], ["O", "8f", 0.1697, 0.4149, 0.7782], ["O", "8f", 0.207, 0.1393, 0.3412]], "relaxed_in": "r²SCAN", "starting_structure": "a measured one from the Crystallography Open Database"}, "ground_state": {"method": "r²SCAN", "program": "dft", "energy_above_hull_meV_per_atom": 0, "magnetic_order": "none"}, "notes_on_the_results": {"notes": ["A separate calculation of its harmonic spectrum, by frozen waves, found no imaginary mode at its own wavevectors."]}, "run_times": {"this_property": ["r²SCAN relaxation in a fixed cell, 6 runs (48 atoms, 72 k-points): from 60 s (2 steps) to 1.7 min (5 steps) on 16 vCPUs (AMD EPYC), summing to 8.4 min.", "r²SCAN DFPT Γ-point phonons with their ground state, 3 runs (48 atoms, 16 k-points): 2.6 to 3.5 min each on 16 vCPUs (AMD EPYC), summing to 9.2 min.", "Together these used 4.7 vCPU-hours."]}}